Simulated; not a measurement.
{"formula": "GeSi", "crystal": "ordered SiGe", "space_group": "F-43m", "property": "how much a point defect lowers the lattice thermal conductivity", "of": {"defect": "Cr between the atoms", "charge": 1, "unpaired_electrons": 5, "masses_amu": {"Cr": 52.0}, "1e20_per_cm3_as_percent_of_the_atoms": 0.21}, "series": ["Defects between the atoms in ordered SiGe, at a charge of +1, as scatterers of heat", "Cr between the atoms in ordered SiGe, at each charge, as a scatterer of heat", "Cr between the atoms in different crystals, at a charge of +1, as a scatterer of heat"], "method": {"programs": "VASP 6.6.1 for the forces, phono3py 4.13 for three-phonon scattering and the Boltzmann equation, FourPhonon 1.3 for four-phonon scattering, and our own scripts for the sum over the three lowest branches, isotope scattering (by Tamura's formula), relaxations, force constants and T-matrix", "steps": ["The defect's spin and starting structure were taken from a separate search of ours in VASP, among several structures. By that search's energies in r²SCAN, set against HSE06's band edges, this is its stable charge for Fermi levels from 0 to 0.93 eV above the valence-band top, in a gap of 1.09 eV.", "It was relaxed in r²SCAN in supercells of 64 and 216 sites, and from r²SCAN's structure in HSE06 and in PBEsol in 64, each at that method's own lattice constants, in a uniform background charge, with its spin held. Since one k-point can distort a defect in the small supercell, r²SCAN relaxed it there with 4 symmetric ones, and the force that one alone then leaves was taken out of the other two methods' relaxations. Its distances and stretching constants are given for the large supercell in r²SCAN, and for the small one in the other two. ", "In each of those, force constants were calculated for the guest and its first neighbours, and for any far-moved or spin-bearing atoms and their neighbours, by moves of ±0.02 Å, with symmetry used for equivalent atoms. HSE06 and PBEsol take the change from the small supercell to the large one from r²SCAN. Further out, to about 11 Å, the change in the force constants comes from the defect's strain and the pure crystal's third-order constants.", "Each phonon's rate of scattering is the T-matrix's, which holds to all orders for one defect in an endless crystal (after Mingo and others, 2010). It's averaged over the defect's orientations, multiplied by the concentration, and added to the phonon's other rates. A rate that is given for a frequency is a weighted mean over the phonons within about 12% of it, each scaled to it as the fourth power (or within about 20% and as the square, for the pure crystal's). So near a sharp resonance it can be far from the rate at that very frequency. Mass and bonds interfere, so their separate parts don't add up to the whole. A resonance here is a frequency at which one scattering channel's phase shift rises through an odd multiple of π/2, where that channel scatters as strongly as it can. It may be sharp or very broad, and is counted only if the shift goes on by at least 0.1π before it falls back. The shifts are found with the crystal's spectrum smoothed over about 0.2% of its highest frequency, so a resonance that needs a sharper feature of that spectrum, such as a flat band's edge, isn't counted. In 200 tests on coarser grids of frequencies and wavevectors, 96% gave the same result within 3%. In the others the lowest resonance moved by up to 60%, or was found on only one grid.", "The pure crystal was relaxed in each method, at 0 K and with no thermal expansion. HSE06's was relaxed in r²SCAN with the hybrid's change in the forces and stress added, as found in a supercell of 64 atoms.", "Its harmonic force constants come from moving each atom by ±0.02 Å, in r²SCAN in a supercell of 216 atoms. HSE06's and PBEsol's are those, plus the method's own difference from r²SCAN in 64 atoms. Each supercell has one k-point, away from Γ, and a cutoff of 420 eV. The host's Ge has its d shell in the PAW core. The dipoles' long-range part has VASP's Born charges in PBEsol, and the electronic permittivity in r²SCAN from our DFT code.", "Its third- and fourth-order constants were fitted to the forces in small, randomly shaken supercells, in r²SCAN and in PBEsol. HSE06 has no fit of its own. It takes r²SCAN's, with the third order multiplied by 1.01, the ratio of the two methods' cubic forces in one shaken supercell.", "The conductivity is the lattice's alone, with three-phonon, four-phonon and natural isotope scattering, and is a mean over directions unless one is named. Relaxation times were summed over a mesh of 29,791 wavevectors, except in the three lowest branches, which our own script summed over 6,000 distinct ones that crowd towards Γ. There the three- and four-phonon rates are interpolated, with the three-phonon ones near Γ calculated on meshes two and four times as fine. For longer waves than were calculated, both are taken to fall as the square of the frequency. What the full solution of the Boltzmann equation adds to the relaxation times' result was taken from a mesh of 9,261 wavevectors, and the tunnelling between branches was added."], "known_error": "This method missed our pass mark against measurements at 300 K. For 11 impurities that give few free carriers, r²SCAN's added thermal resistivity is typically off by a factor of 1.6, either way, where the mark was 1.5. The worst three are off by 2.5 to 3, and the conductivity itself typically by 22%. Of 21 pairs of their samples that differ clearly, 15 are in the right order. A twelfth impurity gave no result. No interstitial is in that check. It's much worse for dopants that give free carriers. For five in Si, 3C-SiC and GaN, the measured added resistivity is typically four times r²SCAN's, and can be far more, probably because the carriers' own scattering is left out. So these values aren't those of a crystal with that many free carriers. The change in the force constants is cut off beyond the nearest atoms, in every method alike. Against r²SCAN's own forces for a frozen sound wave, on ten dopants, that put the bonds' part of the scattering off by about 10% in the middle of the acoustic band, and by a typical factor of 1.5 (2.7 at worst) at the lowest frequencies tested, either way. Against published calculations of 12 defects, r²SCAN's added resistivity is within 40% for nine. For three shallow dopants it's about two to four times smaller than theirs, which we haven't explained."}, "results": {"r²SCAN": {"mean_conductivity_at_300_K_without_free_carriers_W_per_m_K": {"pure": 128, "1e17 per cm³": 128, "1e18 per cm³": 125, "1e19 per cm³": 108, "1e20 per cm³": 62.2, "1e21 per cm³": 26.3}, "defects_per_cm3_that_lower_it_by": {"a tenth": 5.7e+18, "half": 9.2e+19}, "with_1e20_defects_per_cm3": {"fall_at_300_K_percent": 51, "added_thermal_resistivity_at_300_K_m_K_per_kW": 8.3, "conductivity_at_300_K_with_part_of_the_scattering_W_per_m_K": {"the change of the bonds alone, as if the guest had no mass": 100}, "other_conductivities_W_per_m_K": {"at 200 K": {"pure": 194, "with_defects": 89.2}, "at 400 K": {"pure": 95.0, "with_defects": 49.6}, "at 600 K": {"pure": 61.1, "with_defects": 36.3}, "with boundaries that limit free paths to 20 nm, at 300 K": {"pure": 10.5, "with_defects": 8.27}, "with boundaries that limit free paths to 100 nm, at 300 K": {"pure": 29.5, "with_defects": 17.8}, "with boundaries that limit free paths to 1000 nm, at 300 K": {"pure": 73.1, "with_defects": 33.9}}, "below_which_half_of_the_heat_is_carried_by_relaxation_times_at_300_K": {"frequency_THz": {"pure": 2.1}, "free_path_nm": {"pure": 780}}, "mean_scattering_rates_of_phonons_at_300_K_per_ns": {"0.5 THz": {"by_the_defects": 0.008, "by_their_bonds_alone": 0.0024, "in_the_pure_crystal": 0.74}, "1 THz": {"by_the_defects": 0.17, "by_their_bonds_alone": 0.037, "in_the_pure_crystal": 1.9}, "1.5 THz": {"by_the_defects": 1.5, "by_their_bonds_alone": 0.2, "in_the_pure_crystal": 2.6}, "2 THz": {"by_the_defects": 13, "by_their_bonds_alone": 0.84, "in_the_pure_crystal": 4.0}, "3 THz": {"by_the_defects": 53, "by_their_bonds_alone": 14, "in_the_pure_crystal": 22}, "4 THz": {"by_the_defects": 42, "by_their_bonds_alone": 22, "in_the_pure_crystal": 33}}}, "lowest_resonance": {"frequency_THz": 4.7}, "the_guest's_neighbours": [{"to": "4 Si", "distance_Å": 2.51, "stretching_constant_eV_per_Å2": 4.1}, {"to": "6 Ge", "distance_Å": 2.82, "stretching_constant_eV_per_Å2": 1.4}], "principal_stiffnesses_against_moving_that_atom_alone_eV_per_Å2": {"Cr": [5.1, 5.1, 5.1]}}, "HSE06": {"mean_conductivity_at_300_K_without_free_carriers_W_per_m_K": {"pure": 133, "1e17 per cm³": 133, "1e18 per cm³": 131, "1e19 per cm³": 115, "1e20 per cm³": 67.5, "1e21 per cm³": 29.2}, "defects_per_cm3_that_lower_it_by": {"a tenth": 6.5e+18, "half": 1e+20}, "with_1e20_defects_per_cm3": {"fall_at_300_K_percent": 49, "added_thermal_resistivity_at_300_K_m_K_per_kW": 7.3, "conductivity_at_300_K_with_part_of_the_scattering_W_per_m_K": {"the change of the bonds alone, as if the guest had no mass": 104}, "other_conductivities_W_per_m_K": {"at 200 K": {"pure": 203, "with_defects": 97.8}, "at 400 K": {"pure": 99.5, "with_defects": 53.6}, "at 600 K": {"pure": 64.4, "with_defects": 39.1}, "with boundaries that limit free paths to 20 nm, at 300 K": {"pure": 10.7, "with_defects": 8.53}, "with boundaries that limit free paths to 100 nm, at 300 K": {"pure": 30.5, "with_defects": 18.5}, "with boundaries that limit free paths to 1000 nm, at 300 K": {"pure": 75.5, "with_defects": 35.9}}, "below_which_half_of_the_heat_is_carried_by_relaxation_times_at_300_K": {"frequency_THz": {"pure": 2.2}, "free_path_nm": {"pure": 810}}, "mean_scattering_rates_of_phonons_at_300_K_per_ns": {"0.5 THz": {"by_the_defects": 0.0071, "by_their_bonds_alone": 0.0017, "in_the_pure_crystal": 0.68}, "1 THz": {"by_the_defects": 0.15, "by_their_bonds_alone": 0.027, "in_the_pure_crystal": 1.9}, "1.5 THz": {"by_the_defects": 1.2, "by_their_bonds_alone": 0.15, "in_the_pure_crystal": 2.6}, "2 THz": {"by_the_defects": 9.5, "by_their_bonds_alone": 0.69, "in_the_pure_crystal": 3.8}, "3 THz": {"by_the_defects": 50, "by_their_bonds_alone": 16, "in_the_pure_crystal": 22}, "4 THz": {"by_the_defects": 41, "by_their_bonds_alone": 27, "in_the_pure_crystal": 30}}}, "lowest_resonance": {"frequency_THz": 4.7}, "the_guest's_neighbours": [{"to": "4 Si", "distance_Å": 2.51, "stretching_constant_eV_per_Å2": 4.2}, {"to": "6 Ge", "distance_Å": 2.81, "stretching_constant_eV_per_Å2": 1.5}], "principal_stiffnesses_against_moving_that_atom_alone_eV_per_Å2": {"Cr": [5.3, 5.3, 5.3]}}, "PBEsol": {"mean_conductivity_at_300_K_without_free_carriers_W_per_m_K": {"pure": 107, "1e17 per cm³": 107, "1e18 per cm³": 105, "1e19 per cm³": 91.5, "1e20 per cm³": 54.7, "1e21 per cm³": 23.7}, "defects_per_cm3_that_lower_it_by": {"a tenth": 6e+18, "half": 1.1e+20}, "with_1e20_defects_per_cm3": {"fall_at_300_K_percent": 49, "added_thermal_resistivity_at_300_K_m_K_per_kW": 9.0, "conductivity_at_300_K_with_part_of_the_scattering_W_per_m_K": {"the change of the bonds alone, as if the guest had no mass": 81.9}, "other_conductivities_W_per_m_K": {"at 200 K": {"pure": 168, "with_defects": 79.1}, "at 400 K": {"pure": 77.5, "with_defects": 43.0}, "at 600 K": {"pure": 48.1, "with_defects": 30.6}, "with boundaries that limit free paths to 20 nm, at 300 K": {"pure": 9.7, "with_defects": 7.69}, "with boundaries that limit free paths to 100 nm, at 300 K": {"pure": 26.1, "with_defects": 16.1}, "with boundaries that limit free paths to 1000 nm, at 300 K": {"pure": 61.0, "with_defects": 29.8}}, "below_which_half_of_the_heat_is_carried_by_relaxation_times_at_300_K": {"frequency_THz": {"pure": 1.9}, "free_path_nm": {"pure": 840}}, "mean_scattering_rates_of_phonons_at_300_K_per_ns": {"0.5 THz": {"by_the_defects": 0.013, "by_their_bonds_alone": 0.0056, "in_the_pure_crystal": 0.9}, "1 THz": {"by_the_defects": 0.28, "by_their_bonds_alone": 0.084, "in_the_pure_crystal": 2.1}, "1.5 THz": {"by_the_defects": 2.7, "by_their_bonds_alone": 0.46, "in_the_pure_crystal": 2.7}, "2 THz": {"by_the_defects": 46, "by_their_bonds_alone": 3.7, "in_the_pure_crystal": 7.5}, "3 THz": {"by_the_defects": 43, "by_their_bonds_alone": 26, "in_the_pure_crystal": 34}, "4 THz": {"by_the_defects": 54, "by_their_bonds_alone": 37, "in_the_pure_crystal": 35}}}, "lowest_resonance": {"frequency_THz": 4.4}, "the_guest's_neighbours": [{"to": "4 Si", "distance_Å": 2.5, "stretching_constant_eV_per_Å2": 4.0}, {"to": "6 Ge", "distance_Å": 2.81, "stretching_constant_eV_per_Å2": 1.3}], "principal_stiffnesses_against_moving_that_atom_alone_eV_per_Å2": {"Cr": [4.6, 4.6, 4.6]}}}, "agreement": "At 300 K, 1e20 of these defects per cm³ lower the mean conductivity by 51% in r²SCAN, 49% in HSE06 and 49% in PBEsol. So the methods roughly agree on the added resistivity, whose largest value is 1.22 times the smallest. The lowest resonance is at 4.7 THz in r²SCAN, 4.7 THz in HSE06 and 4.4 THz in PBEsol.", "structure": {"host": {"cell_in_Å": {"r²SCAN": {"a": 5.553}, "HSE06": {"a": 5.546}, "PBEsol": {"a": 5.56}}, "sites_in_r²SCAN": [["Ge", "4a", 0.0, 0.0, 0.0], ["Si", "4c", 0.25, 0.25, 0.25]], "starting_structure": "a calculated one from the Materials Project"}, "the_guest's_place_in_r²SCAN_as_fractions_of_the_cell": [0.5, 0.0, 0.0], "nearby_atoms_in_r²SCAN_in_Å_from_the_guest_with_x_along_a_and_y_in_the_plane_of_a_and_b": [["Cr", 0.0, 0.0, 0.0], ["Si", -1.45, 1.44, 1.45], ["Si", 1.44, -1.45, 1.45], ["Si", -1.45, -1.45, -1.44], ["Si", 1.45, 1.45, -1.45], ["Ge", -2.82, 0.0, 0.0], ["Ge", 0.0, 2.82, 0.0], ["Ge", 0.0, 0.0, 2.82], ["Ge", 0.0, -2.82, 0.0], ["Ge", 2.82, 0.0, 0.0], ["Ge", 0.0, 0.0, -2.82]]}, "notes": {"on all the methods": ["These values are for this defect alone, spread at random, with no clusters or precipitates. The higher concentrations may be far more than the crystal can dissolve.", "A charged defect comes with free carriers or with other defects that balance its charge, and their own scattering is left out, as is any heat that carriers conduct. For a shallow dopant, the free carriers can scatter more than the dopant does.", "Scattering by the defect's spin, or by its hopping between equivalent distortions, is left out.", "Spin–orbit coupling is left out.", "In r²SCAN, the added resistivity at 1e20 per cm³ changes by 1.1% without the finest mesh of wavevectors, by relaxation times.", "The real material's atoms are disordered, which scatters phonons strongly. This ordered model conducts much better, so a defect lowers its conductivity by a larger share.", "The pure crystal's own force constants and scattering rates were calculated once beforehand, in 105 core-hours, which the runs below leave out.", "VASP prints its BRMIX warning once in a charged cell's first, rough run, since that starts from neutral atoms' density. That one is harmless."], "on PBEsol": ["Left free, it lost some of the symmetry of r²SCAN's structure in the small supercell, but gained under 1 meV by that. The single k-point lacks that symmetry too and is the likely cause, so it was relaxed again with the symmetry held, and that is the structure used."]}, "run_times": ["r²SCAN relaxation in VASP, 2 runs (65 to 217 atoms): 577 to 1,774 s each on 32 vCPUs (AMD EPYC, Intel Xeon).", "r²SCAN relaxation in VASP (65 atoms): 140 s on 16 vCPUs (AMD EPYC).", "r²SCAN force constants in VASP (65 atoms): 1,732 s on 16 vCPUs (AMD EPYC).", "the change in the force constants, and the supercell's stability, 4 runs: 1 to 2 s each on 4 vCPUs (AMD EPYC, Intel Xeon).", "r²SCAN force constants in VASP, 3 runs (217 atoms): 2,551 to 3,708 s each on 32 vCPUs (AMD EPYC, Intel Xeon).", "the T-matrix, and the Boltzmann equation in phono3py, 3 runs: 287 to 466 s each on 16 vCPUs (AMD EPYC, Intel Xeon).", "the scattering's phase shifts, for any resonances, 3 runs: 74 to 82 s each on 16 vCPUs (AMD EPYC).", "HSE06 relaxation in VASP (65 atoms): 995 s on 16 vCPUs (AMD EPYC).", "HSE06 single point, with the orbitals' phases, in VASP (65 atoms): 485 s on 16 vCPUs (AMD EPYC).", "HSE06 force constants in VASP, 3 runs (65 atoms): 1,390 to 1,597 s each on 16 vCPUs (AMD EPYC, Intel Xeon).", "PBEsol relaxation in VASP, 2 runs (65 atoms): 133 to 145 s each on 16 vCPUs (AMD EPYC, Intel Xeon).", "PBEsol force constants in VASP (65 atoms): 519 s on 16 vCPUs (AMD EPYC)."]}